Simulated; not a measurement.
{"formula": "PdPt2Al2", "space_group": "P4/mbm", "property": "Bader charges", "method": {"name": "r²SCAN, with Bader's analysis of the density", "program": "our DFT code", "known_error": "In our tests on over 100 crystals, our DFT code's and VASP's mean charges of an element differed by 0.01 e in the median, and by about 0.3 e at most, in perchlorates, where our DFT code's match a calculation with all the electrons."}, "notes": ["A Bader charge is not an oxidation state: in a salt it's usually smaller, and in an alloy it also counts how the atoms share the space.", "Our own script averages the atoms' charges, and gives any maximum of the density on a bond between two like atoms of a non-metal or metalloid to those atoms.", "Electrons between the atoms, as in an electride, count as an atom's unless the density has a maximum there.", "The values leave out spin–orbit coupling."], "structure": {"cell": {"a": 7.263, "c": 2.818}, "sites": [["Pd", "2a", 0, 0, 0], ["Pt", "4h", 0.1441, 0.6441, 0.5], ["Al", "4g", 0.3467, 0.8467, 0]], "relaxed_in": "r²SCAN", "starting_structure": "a calculated one from the Alexandria database"}, "values": {"mean_charges_e": {"Pd": -0.31, "Pt": -1.98, "Al": 2.13}, "mean_basin_volumes_Å3": {"Pd": 17.8, "Pt": 23.2, "Al": 5.0}}, "ground_state": {"method": "r²SCAN", "program": "our DFT code", "energy_above_hull_meV_per_atom": 77, "magnetic_order": "none"}, "run_times": {"this_property": ["Our DFT code, r²SCAN single point with Bader charges (10 atoms, 576 k-points): 32 s on 4 vCPUs (Intel Xeon)."]}}